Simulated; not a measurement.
{"formula": "ZrS2", "space_group": "P6_3mc", "property": "point defect", "of": {"defect": "F on S's site", "site": ["S", "2a", 0, 0, 0.1216]}, "method": {"name": "DD-RSH-CAM supercell at one k-point, with the atoms held where r²SCAN+rVV10 left them after a search in PBEsol, and corrected for its size", "program": "VASP 6.6.1, with our DFT code for the band gap and the permittivities, and pydefect 0.10.1 for the correction", "known_error": "Seventeen donors' levels were 0.19 eV from measured ones on average, but the six deeper than 0.1 eV were 0.4 off and the worst 1.7."}, "notes": ["Only the nearest neighbours are listed, so longer bonds may be left out.", "A shallow level's depth isn't the hybrid's own, since the model takes its mass and permittivity from the study in r²SCAN.", "The remaining notes are on the crystal's structure and ground state.", "The gap in r²SCAN+rVV10 is typically 20 to 30% too narrow, by our tests."], "caution": "Some of these results are doubtful; see the notes after them.", "values": {"host_band_gap_eV": 1.98, "stable_charges": [1, 0], "transition_levels": [{"charges": "+1/0", "above_valence_band_eV": 1.96, "below_conduction_band_eV": 0.02, "kind": "shallow donor"}]}, "structure": {"cell": {"a": 3.677, "c": 11.854}, "sites": [["Zr", "2b", "1/3", "2/3", 0], ["S", "2a", 0, 0, 0.1216], ["S", "2b", "1/3", "2/3", 0.3785]], "relaxed_in": "r²SCAN+rVV10", "starting_structure": "a calculated one from the Open Quantum Materials Database"}, "ground_state": {"method": "r²SCAN+rVV10", "program": "our DFT code", "energy_above_hull_meV_per_atom": 0, "magnetic_order": "none"}, "notes_on_the_results": {"notes": ["Charges from +1 to −1 were calculated, in a supercell of 54 atoms whose images lie 11.0 Å apart. There, at one mean-value k-point, away from Γ, VASP relaxed ten defect structures with PBEsol, and then, with r²SCAN+rVV10, the best at each charge that the defect held. A relaxation stops, often at its first step in the second functional, once it is predicted to gain under 4 meV more in the first or 8 meV in the second, and that gain is counted. One that runs out of steps may have up to 50 meV left. The size correction (after Kumagai and Oba) uses a static permittivity of 5 to 43 by axis. Of two sites it is on the one that is lowest at a charge of +1, by 0.02 eV in PBEsol. Its other charges were started only there, and on another site its levels may differ.", "VASP then ran DD-RSH-CAM on two of the defect's structures and on the perfect cell, with the atoms held. Those are the states that were stable in r²SCAN or might become so, and the hybrid hasn't tested any other charge. The valence-band top is the perfect cell's highest level, moved by r²SCAN's step from its k-point to the true top, and the gap of 2.0 eV is DD-RSH-CAM's by our DFT code. DD-RSH-CAM's share of exact exchange falls from 100% at short range to 13% at long range, which is the inverse of the crystal's electronic permittivity, and is half way between at 0.4 Å. Where a band edge is made of d levels whose shell isn't full, DD-RSH-CAM's gap can be far too wide: by 1 to 3 eV in the monoxides from MnO to NiO (Liu et al., 2020, J. Phys.: Condens. Matter 32, 015502). In our tests it is 0.7 eV too wide in TiO₂, whose shell is empty, and in LiCoO₂, whose cobalt has no moment, it is 6.5 eV where HSE06 gives 4.2.", "As the Fermi level rises through the gap, the defect's charge goes from +1 to 0. (+1/0) is shallow: no deeper state of its electron was found, and a hydrogen-like model with a calculated band mass of 0.76 free-electron masses binds it by roughly 0.022 eV. No negative state was found to be stable in the gap.", "Counting from the valence-band top, the study from r²SCAN+rVV10's energies, in HSE06's gap of 1.8 eV, has (+1/0) shallow, about 0.022 eV from the conduction-band bottom by a hydrogen-like model.", "At a charge of +1, it has 3 Zr at 2.31 to 2.36 Å, where S had 3 Zr at 2.57 Å, and lies 0.7 Å off the site.", "In DD-RSH-CAM some of the charge is in a band at a charge of 0, so that state is left out.", "At a charge of −1 the extra electrons spread widely from each of the search's usual starting structures that settled in PBEsol, whose conduction band lies too low. So three distorted starting structures were relaxed again at a k-point where that band lies 0.20 eV higher. None gave a settled structure with those electrons localised in the gap. A DX centre isn't ruled out.", "These further numbers aren't settled. A state at a charge of 0 isn't counted, since some of the charge is in a band. If it is counted, then by DD-RSH-CAM's own states, at +1 and 0, (+1/0) lies 0.21 eV below the conduction-band bottom. The energy of so spread an electron depends on the cell. At its one k-point, the perfect crystal's lowest empty level lies 0.20 eV above the conduction-band bottom, and the electron gains up to 0.22 eV by exchange with itself."]}, "run_times": {"this_property": ["Our DFT code, r²SCAN DFPT permittivity and Born charges with their ground state (6 atoms, 192 k-points, 576-point k-mesh for the density and further k-points of its own for the field's response): 50 s on 4 vCPUs (AMD EPYC).", "Our DFT code, RPA@r²SCAN dielectric matrix at one q-point with its ground state (6 atoms, 9 k-points, 1,246 empty bands, 150 eV screening cutoff): 33 s on 16 vCPUs (Intel Xeon).", "Our DFT code, DD-RSH-CAM single point (6 atoms, 192 k-points): 27 s on 16 vCPUs (Intel Xeon).", "Our DFT code, DD-RSH-CAM's screened stand-in single point with band energies (6 atoms, 192 k-points, bands at 1 k-point): 34 s on 16 vCPUs (Intel Xeon).", "Our DFT code, r²SCAN single point, 2 runs (6 atoms): 6 s (72 k-points) and 8 s (400 k-points) on 4 vCPUs (AMD EPYC).", "Our DFT code, r²SCAN single point with band energies, 4 runs (6 atoms): from 6 s (72 k-points, bands at 24 k-points) to 9 s (72 k-points, bands at 64 k-points) on 4 vCPUs (AMD EPYC), summing to 30 s.", "Our DFT code, HSE06 single point with band energies (6 atoms, 192 k-points, bands at 1 k-point): 22 s on 16 vCPUs (AMD EPYC).", "Our DFT code, r²SCAN DFPT Γ-point phonons, permittivity and Born charges with their ground state (6 atoms, 192 k-points, 576-point k-mesh for the density and further k-points of its own for the field's response): 22 s on 16 vCPUs (AMD EPYC).", "pydefect, finite-size charge corrections, 16 runs: 2 to 3 s each on 4 vCPUs (AMD EPYC), summing to 38 s.", "Its runs, timed or not, include those on the perfect crystal, and the semilocal search for the defect's structures."]}}